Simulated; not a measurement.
{"formula": "Hf3Mn7Fe2", "space_group": "R-3m", "property": "magnetic ground state among collinear orders", "method": {"name": "r²SCAN", "program": "dft", "known_error": "On metals of V to Ni other than oxides and halides in our tests, it told rightly whether a magnet has a net moment or is an antiferromagnet in 82 of 96, made strong magnets' net moments 14% too large on average, and gave moments to 13 of 22 that have no magnetic order. Its competing phases and elements may have used any of our builds. Put on one zero, their energies agreed within 0.13 meV per atom in nine of ten, but about one magnetic run in fifty ended in another state."}, "notes": ["The moments are spins alone, and a site's is that within a sphere whose radius is about 0.4 of its atom's shortest bond.", "A label such as Hf1 counts that element's sites, in the structure's order.", "The values with spin–orbit coupling rest on a further run, with no atom moved and the spins started along c. All the others leave it out.", "r²SCAN puts the magnetic metals Cr, Fe and Co too low in energy beside many of their compounds, so one that has been made can seem unstable, most of all where that element is among its competing phases.", "Plain r²SCAN's moments in the antiferromagnetic metals that we tested were about right where the measured ones are large, but 1 to 2 μB too high where those are about 2 μB or less. Plain r²SCAN also gives moments, small or large, to many metals that have no magnetic order.", "r²SCAN's large moments on Mn made several metals' volumes over 5% too large in our tests."], "caution": "Some of these results are doubtful; see the notes after them.", "values": {"magnetic_order": "antiferromagnetic", "kind_of_order_is_decided_in_this_method": false, "net_moment_μB_per_formula_unit": 0.0, "site_moments_μB": {"Hf1": [0.27, -0.27], "Hf2": [0.3, -0.3, 0.11, -0.11], "Mn1": [2.98, -2.98], "Mn2": {"from": -3.11, "to": 3.11}, "Fe": [1.9, -1.9]}, "with_spin_orbit": {"sizes_of_spin_moments_μB": {"Hf": {"from": 0.11, "to": 0.29}, "Mn": {"from": 2.7, "to": 3.11}, "Fe": 1.9}}, "without_it_on_the_same_k_points": {"sizes_of_spin_moments_μB": {"Hf": {"from": 0.11, "to": 0.3}, "Mn": {"from": 2.7, "to": 3.11}, "Fe": 1.9}}, "list_of_orders": [{"order": "spins opposed in 1/3 of the Fe–Mn2 pairs at 2.45 Å, 2/3 of the Mn1–Mn2 pairs at 2.56 Å and none of the Mn2–Mn2 pairs at 3.94 Å", "energy_meV_per_magnetic_atom": -118}, {"order": "the ground state's order (spins opposed in 1/3 of the Fe–Mn2 pairs at 2.45 Å, half of the Mn1–Mn2 pairs at 2.56 Å and none of the Mn2–Mn2 pairs at 3.94 Å)", "energy_meV_per_magnetic_atom": -117}, {"order": "spins opposed in 1/3 of the Fe–Mn2 pairs at 2.45 Å, 1/3 of the Mn1–Mn2 pairs at 2.56 Å and 2/3 of the Mn2–Mn2 pairs at 3.94 Å", "energy_meV_per_magnetic_atom": -109}, {"order": "spins opposed in all of the Fe–Mn2 pairs at 2.45 Å, all of the Mn1–Mn2 pairs at 2.56 Å and none of the Mn2–Mn2 pairs at 3.94 Å (2.5 μB on Fe)", "energy_meV_per_magnetic_atom": -0.6}, {"order": "parallel spins on Mn1, Mn2 and Fe with Hf1 and Hf2 opposed", "energy_meV_per_magnetic_atom": 0}, {"order": "Fe opposed to Mn (spins opposed in all of the Fe–Mn2 pairs at 2.45 Å, none of the Mn1–Mn2 pairs at 2.56 Å and none of the Mn2–Mn2 pairs at 3.94 Å)", "energy_meV_per_magnetic_atom": 51}]}, "structure": {"cell": {"a": 5.02, "c": 24.386}, "sites": [["Hf", "3a", 0, 0, 0], ["Hf", "6c", 0, 0, 0.1427], ["Mn", "3b", 0, 0, 0.5], ["Mn", "18h", 0.1647, 0.8353, 0.2525], ["Fe", "6c", 0, 0, 0.334]], "relaxed_in": "r²SCAN", "starting_structure": "a calculated one from the Alexandria database"}, "ground_state": {"method": "r²SCAN", "program": "dft", "energy_above_hull_meV_per_atom": 128}, "notes_on_the_results": {"notes": ["By their coarse meshes of k-points, the list's energies can be several meV off.", "The magnetic order is undecided, since the lowest states are too close to rank with confidence. One of them has a net moment of 9.4 μB per formula unit, and the values are for another. Spins are opposed in 1/3 of the Fe–Mn2 pairs at 2.45 Å and in 2/3 of the Mn2–Mn2 pairs at 2.48 Å.", "This is the lowest state found from 70 collinear starts. The list's distances and energies, per Mn or Fe atom, are from rougher runs with fewer k-points, on one structure close to the final one. With the two compared states relaxed and with the full k-points, this state lies 125 meV per Mn or Fe atom below parallel spins. The order that is lowest in the list ends 7.8 meV per Mn or Fe atom above this one. The list leaves out further states, from −100 up.", "By our own fit to the orders' energies, the couplings compete. So a non-collinear order, which this search leaves out, may be lower.", "In its magnetic order, a distortion strains the crystal by up to 2.4% and shifts atoms by up to 0.07 Å, which is averaged out in the structure that is given."]}}